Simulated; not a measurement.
{"property": "capture of carriers at a defect's level", "host": "β-Si₃N₄", "formula": "Si3N4", "space_group": "P6_3/m", "defect": "C on a site of Si next to C on a site of Si", "symbol": "C_Si–C_Si", "level": "(-1/-2)", "method": "Every value is calculated by DFT, and not measured, in our plane-wave PAW DFT code. Each is under its method's name: the screened hybrid HSE06; DD-r²SCAN, which is r²SCAN with a share of 1/ε∞ = 0.248 of unscreened exact exchange; the middle-range hybrid HISS; or plain r²SCAN, whose gap is too narrow. The cell has 168 sites, on r²SCAN's lattice, with one mean-value k-point and smooth cutoffs centred on 480 eV (HSE06 and HISS) and 510 eV (DD-r²SCAN and r²SCAN). Each charge's start came from a search of many sites, shapes and spins in r²SCAN and HSE06, on an earlier build. HSE06 relaxed those starts. To find two states that a downhill path joins, one charge's structure is then given the other charge and relaxed. Each method relaxed both states at those spins, and followed each along the line through the minima, with closed shells kept unpolarised. Lower electronic states were searched for at both minima's structures, and not at the other points. The points take a looser SCF tolerance than the default, which moved a test's energy by under 0.2 meV. Where the carrier leaves its orbital on the defect, the difference of the two curves is extended as a straight line. Levels have Kumagai and Oba's correction (Phys. Rev. B 89, 195205), and count from that method's own band edges. The ions beyond the cell are added, as a second vibration that a point charge displaces, to the relaxation energies, Huang–Rhys factors, light, barriers and cross-sections. Cross-sections follow Alkauskas, Yan and Van de Walle (Phys. Rev. B 90, 075202), on each method's anharmonic curves. All take HSE06's electron–phonon coupling with the bands within 26 meV of the edge, uncorrected for the cell's charge, and a point charge's Sommerfeld factor at HSE06's harmonic mean mass. That analysis is by our own code. There is no spin–orbit coupling, dispersion term, vibrational entropy or narrowing of the gap by vibrations.", "lab_check": {"result": "This kind missed most of the marks that were set before it was compared with measurements. Only its levels passed. The figures are HSE06's, mostly for Si, Ge and GaN, and no gate oxide or silicon nitride was checked.", "levels": "Passed in HSE06 and DD-r²SCAN, and missed in the other two. 55 of 57 were found, and missed by 0.13 eV on average (10% of the gap), and by up to 0.67. DD-r²SCAN's missed by 0.13, HISS's by 0.18 and r²SCAN's by 0.28. Differences within a host missed by 0.14 eV, which is 90% of their mean size, though those over 0.2 eV had the right sign in 93% of pairs. The only three in oxides (Ga₂O₃ and ZnO) were all about 0.4 eV too shallow (34 to 71% of their depth). HSE06's gaps of GaN and AlN are 8% too narrow, and the other hybrids' 5 to 16% too wide. Oxides' gaps may be further off.", "relaxation_energies": "Missed. 20 were too large by 0.17 eV on average (53% of the measured mean), as an offset and not a factor, and the other hybrids' were larger still. In GaN about 0.07 eV of that comes from how the measured ones are defined. Changes within a host were good to 28%, and those over 0.1 eV had the right sign in 96% of pairs. Ten phonon energies were 37% too low, largely as they leave out the ions beyond the cell.", "light": "Missed. All 16 energies were too low, by 0.45 eV on average (17%; DD-r²SCAN's missed by 12% and HISS's by 11%) and by up to 1.3 in ZnO, though changes over 0.2 eV within a host all had the right sign. Ten widths in GaN were within 11% on average, but their order was unreliable.", "cross_sections": "Missed badly. 30 of 44 got a value. The 16 that release under three times their relaxation energy were off by a median factor of 10, and by up to 10⁵. The other 14 were off by a median factor of about 6,000, and by up to 10¹⁰ or more, nearly all too low, as were all 7 at attractive centres.", "barriers": "Missed. The cross-sections' own had a value for only 11, which missed by 0.02 eV on average, or as much as their size. Of the 16 classical barriers on the curves, 8 were under 0.1 eV, and the rest were 0.12 to 2.3 eV. So a high barrier or a small cross-section here doesn't show that the real capture is slow."}, "known_error": "A random sample, of 69 levels of 25 defects, was repeated in HSE06 in a cell about twice as large, at one k-point. In gaps over 2 eV the levels moved by 0.3% of the gap on average, the relaxation energies by 1.5% of their mean and the barriers by 5% of theirs. In narrower gaps those were 1.3%, 7% and 27%, the last mostly in a few cases. Cross-sections typically moved under twofold, but at worst by over 10⁵ (in Ge). By the later, fuller set of those repeats, about one in nine distances between the minima, and one in seven Huang–Rhys factors, moved by 10% or more. Searching 26 crossings in all coordinates changed their barriers by about 20% of their mean, and lowered 5 by over 0.1 eV. In a small cell, VASP's HSE06 repeated 172 sums of the two relaxation energies to 0.3% of their mean in the wider gaps, and to 0.5% in the narrower. In one more it ended in another electronic state, and was 55% higher. A barrier that rests on an extended curve is rough. Searching 61 defects again, with three times the random moves, found a lower state at 7 of their 183 stable charges (4%).", "definitions": "Q is the mass-weighted distance along the straight line from the higher charge's minimum (x = 0) to the lower's (x = 1). A charge's relaxation energy is its energy at the other's structure above its own minimum. Its phonon energy is from the cell's curvature along Q about that minimum, and its Huang–Rhys factor counts the phonons in its relaxation. A barrier on the curves is the least classical energy at which the two states meet, with the carrier at its band's edge. Tunnelling or a crossing off the line can make a real activation energy far lower, and a repulsive centre's field adds to it. Marcus's is (released − λ)²/4λ, for the mean relaxation energy λ, where the two are within twofold. A capture is inverted if it releases more than the final charge's relaxation energy. Light's energies are vertical ones, between the level and that band's edge. They're given where they lie in the gap and both charges keep the carrier on the defect, and don't show that it glows. A width is at half height, for a Gaussian. It takes one vibration along the line for all those in the cell, and so is narrower than they would give wherever soft and stiff ones both take part. A cross-section is for direct capture by many phonons alone, into one final structure, and is the coefficient over √(3kT/m), with the density-of-states mass. It leaves out capture through excited or hydrogen-like states, other vibrations, Auger capture and light, so a real one can be far larger. The carrier is taken to be in its band, though many oxides trap holes by themselves. A host's atom between the sites, with an empty site beside it, has sometimes just swung aside by about 1 Å, with its bonds whole. A small v is a vacancy.", "notes_with_values_in_HSE06_unless_they_name_another_method": ["Some of these results are doubtful; see the notes after them."], "band_gap_eV": {"HSE06": 5.77, "DD-r²SCAN": 6.95, "HISS": 6.62, "r²SCAN": 4.99}, "level_above_valence_band_eV": {"HSE06": 4.56, "DD-r²SCAN": 5.29, "HISS": 5.26, "r²SCAN": 3.92}, "distance_between_the_minima_u½Å": {"HSE06": 1.47, "DD-r²SCAN": 1.46, "HISS": 1.45, "r²SCAN": 1.36}, "longest_move_of_an_atom_Å": {"HSE06": 0.25, "DD-r²SCAN": 0.26, "HISS": 0.25, "r²SCAN": 0.24}, "part_of_each_relaxation_energy_from_ions_beyond_the_cell_eV": 0.21, "states": [{"charge": -1, "net_spin_μB": 1, "structure_in_HSE06": "One C lies 0.41 Å from a 4-fold site of Si, with 3 N at 1.45 to 1.47 Å. One C lies 0.62 Å from a 4-fold site of Si, with 3 N at 1.28 to 1.47 Å. Those two atoms are 3.67 Å apart.", "relaxation_energy_eV": {"HSE06": 1.08, "DD-r²SCAN": 1.2, "HISS": 1.2, "r²SCAN": 0.99}, "phonon_energy_meV": {"HSE06": 52, "DD-r²SCAN": 56, "HISS": 57, "r²SCAN": 54}, "Huang_Rhys_factor": {"HSE06": 18.0, "DD-r²SCAN": 19.0, "HISS": 19.0, "r²SCAN": 16.0}}, {"charge": -2, "net_spin_μB": 0, "structure_in_HSE06": "One C lies on a 4-fold site of Si, with 3 N at 1.53 to 1.55 Å. One C lies 0.68 Å from a 4-fold site of Si, with 3 N at 1.27 to 1.47 Å. Those two atoms are 3.52 Å apart.", "relaxation_energy_eV": {"HSE06": 0.73, "DD-r²SCAN": 0.81, "HISS": 0.82, "r²SCAN": 0.69}, "phonon_energy_meV": {"HSE06": 51, "DD-r²SCAN": 56, "HISS": 57, "r²SCAN": 53}, "Huang_Rhys_factor": {"HSE06": 12.0, "DD-r²SCAN": 12.0, "HISS": 12.0, "r²SCAN": 11.0}}], "electron_capture": {"reaction": "C_Si–C_Si(-1) + e⁻ → C_Si–C_Si(-2)", "centre": "repulsive", "energy_released_eV": {"HSE06": 1.21, "DD-r²SCAN": 1.66, "HISS": 1.36, "r²SCAN": 1.07}, "barrier_on_the_curves_eV": {"r²SCAN": 0.08}, "Marcus's_barrier_eV": {"HSE06": 0.03, "DD-r²SCAN": 0.11, "HISS": 0.03, "r²SCAN": 0.02}, "emitted_light_eV": {"HSE06": 0.47, "DD-r²SCAN": 0.85, "HISS": 0.55, "r²SCAN": 0.37}, "its_width_at_0_K_eV": {"DD-r²SCAN": 0.5}, "absorbed_light_that_frees_the_carrier_eV": {"HSE06": 2.28, "DD-r²SCAN": 2.86, "HISS": 2.56, "r²SCAN": 2.05}, "doubts_on_the_cross_section": "With the coupling at C_Si–C_Si(-1) instead, HSE06 gives 5.3e-19 cm².", "direct_multiphonon_cross_section_at_300_K_cm²": {"HSE06": 8.3e-18, "DD-r²SCAN": 2.9e-19, "HISS": 5.1e-18, "r²SCAN": 1.5e-17}, "its_range_among_the_hybrids_in_decades": 1.5, "in_HSE06": {"coupling_eV_per_u½Å": 0.079, "coupling_taken_at": "C_Si–C_Si(-2)", "Sommerfeld_factor_at_300_K": 0.0019, "coefficient_at_300_K_cm³_per_s": 1.1e-10, "cross_section_cm²": {"150 K": 1.1e-18, "450 K": 2.4e-17}, "its_activation_energy_near_300_K_eV": 0.07}}, "hole_capture": {"reaction": "C_Si–C_Si(-2) + h⁺ → C_Si–C_Si(-1)", "centre": "attractive", "energy_released_eV": {"HSE06": 4.56, "DD-r²SCAN": 5.29, "HISS": 5.26, "r²SCAN": 3.92}, "barrier_rests_on_an_extended_curve_in": "HSE06, DD-r²SCAN, HISS and r²SCAN", "barrier_on_the_curves_eV": {"DD-r²SCAN": "over 2.5", "HISS": "over 2.5"}, "Marcus's_barrier_eV": {"HSE06": "over 2.5", "DD-r²SCAN": "over 2.5", "HISS": "over 2.5", "r²SCAN": "over 2.5"}, "emitted_light_eV": {"HSE06": 3.48, "DD-r²SCAN": 4.09, "HISS": 4.07, "r²SCAN": 2.94}, "its_width_at_0_K_eV": {"HSE06": 0.71, "DD-r²SCAN": 0.76, "HISS": 0.76, "r²SCAN": 0.69}, "absorbed_light_that_frees_the_carrier_eV": {"HSE06": 5.29, "DD-r²SCAN": 6.1, "HISS": 6.08, "r²SCAN": 4.62}, "doubts_on_the_cross_section": "In HSE06 the capture releases over three times its relaxation energy, where one vibration gives far too little, and other routes usually take over. An attractive centre often captures much faster through its hydrogen-like states.", "direct_multiphonon_cross_section_at_300_K_cm²": {"HSE06": "under 1e-24", "DD-r²SCAN": "under 1e-24", "HISS": "under 1e-24", "r²SCAN": 1.2e-24}, "in_HSE06": {"coupling_eV_per_u½Å": 0.029, "coupling_taken_at": "C_Si–C_Si(-1)", "Sommerfeld_factor_at_300_K": 41.0}}, "agreement_between_methods": {"the_level_lies": {"in the gap's upper half": "HSE06, DD-r²SCAN, HISS and r²SCAN"}, "the_lower_barrier_on_the_curves_is": {"the electron's": "HSE06, DD-r²SCAN, HISS and r²SCAN"}, "the_electron's_capture_is": {"inverted": "HSE06, DD-r²SCAN, HISS and r²SCAN"}, "the_hole's_capture_is": {"inverted": "HSE06, DD-r²SCAN, HISS and r²SCAN"}, "range_of_λ_among_the_hybrids_as_percent_of_its_mean": 10}, "atoms_in_HSE06": {"orbital_that_takes_the_carrier": "By Löwdin's projections at x = 0.5 and one k-point, which can make like atoms differ, it has 58% on C1 (mostly p), 8% on C2 (mostly p) and 6% on N3 (mostly p), and 2% on the half of the atoms that is furthest from the defect.", "bonds_and_near_distances_that_change_most_Å_from_-1_to_-2": ["N3–C1 1.448 → 1.547", "N4–C1 1.455 → 1.538", "N5–C1 1.470 → 1.529", "Si1–N3 1.754 → 1.714", "Si2–N3 1.770 → 1.733", "Si3–N5 1.785 → 1.749"], "columns": "atom | place at x = 0, in Å from the defect's middle | move to x = 1, in Å | moments at x = 0 and 1, in μB | Bader charges likewise", "nearest_atoms": ["C1 | -0.07 -1.43 -1.15 | -0.04 0.11 0.23 | 0.53 0.00 | 1.03 0.66", "C2 | 0.07 1.43 1.15 | 0.04 0.06 0.05 | 0.02 0.00 | 1.52 1.48", "N1 | 0.19 0.15 1.02 | 0.14 0.08 0.08 | 0.01 0.00 | -1.75 -1.75", "N2 | 1.21 2.16 0.78 | 0.03 0.06 0.01 | 0.01 0.00 | -1.89 -1.92", "N3 | 1.15 -2.17 -0.91 | 0.02 -0.02 -0.01 | 0.09 0.00 | -1.91 -1.99", "N4 | -0.08 -0.41 -2.20 | -0.04 0.01 0.04 | 0.06 0.00 | -1.91 -1.97", "N5 | -1.32 -2.16 -0.90 | -0.02 -0.07 0.00 | 0.07 0.00 | -1.94 -2.00", "N6 | -0.92 1.98 2.09 | -0.01 0.02 0.01 | 0.00 0.00 | -1.91 -1.94", "Si1 | 1.05 -3.92 -0.83 | 0.00 0.02 -0.01 | 0.02 0.00 | 3.17 3.17", "Si2 | 2.80 -1.53 -0.83 | -0.02 -0.01 0.01 | 0.02 0.00 | 3.17 3.17", "Si3 | -2.18 -2.63 0.59 | -0.01 -0.01 -0.02 | 0.02 0.00 | 3.16 3.17"]}, "curves_in_HSE06": {"columns": "x | Q in u½Å | the cell's energy in eV above its own minimum, of C_Si–C_Si(-1) | of C_Si–C_Si(-2). Brackets mark a point that the curve leaves out, as one charge's electrons are changing their state there or before it, and a dash one that wasn't obtained.", "points": ["-2.08 | -3.06 | 2.646 | (3.505)", "-1.58 | -2.33 | 1.452 | (2.502)", "-0.99 | -1.46 | 0.569 | 1.618", "-0.42 | -0.62 | 0.115 | 0.947", "0.00 | 0.00 | 0.000 | 0.528", "0.25 | 0.37 | 0.047 | 0.319", "0.50 | 0.74 | 0.200 | 0.152", "0.75 | 1.11 | 0.472 | 0.041", "1.00 | 1.47 | 0.870 | 0.000", "1.47 | 2.17 | 1.960 | 0.168", "1.88 | 2.77 | 3.224 | 0.617", "2.30 | 3.40 | 4.747 | 1.403", "2.76 | 4.06 | (6.296) | 2.591"]}, "host_crystal": {"primitive_cell_Å": ["0.0000 0.0000 -2.9061", "3.8027 -6.5865 0.0000", "-7.6055 0.0000 0.0000"], "supercell_matrix": [[0, 2, 1], [0, 1, -1], [-4, -1, 0]], "nearest_image_Å": 13.2, "means_over_directions_in_r²SCAN": {"optical_permittivity": 4.02, "static_permittivity": 7.75, "mean_longitudinal_optical_phonon_meV": 130}, "masses_of_one_band_and_valley_in_HSE06": {"electron": {"density_of_states": 0.71, "harmonic_mean": 0.47}, "hole": {"density_of_states": 1.0, "harmonic_mean": 0.96}}}, "notes_on_the_results": {"notes_with_values_in_HSE06_unless_they_name_another_method": ["C_Si–C_Si(-1) is never the lowest charge (a negative U), by at least 0.14 eV: 0 and -2 are equal at 3.19 eV from the valence band's edge.", "This C_Si–C_Si(-2) lies 1.51 eV above the lowest that was found at that charge, and so is metastable. The level between the two charges' lowest states is at 3.05 eV from the valence band's edge."]}, "run_times": ["HSE06 relaxation and search for lower electronic states in our DFT code, 4 runs (168 atoms): 18 to 32 s each on one H100.", "HSE06 in our DFT code: both charges' relaxations, the points of both curves, and the searches for lower electronic states (168 atoms): 139 s on one H100.", "HSE06 relaxation of the perfect supercell, and band edges in the primitive cell, in our DFT code (168 atoms): 27 s on one H200.", "HSE06 electron–phonon couplings with the band edges in our DFT code (168 atoms): 111 s on one H100.", "DD-r²SCAN in our DFT code: both charges' relaxations, the points of both curves, and the searches for lower electronic states (168 atoms): 208 s on one H100.", "DD-r²SCAN relaxation of the perfect supercell, and band edges in the primitive cell, in our DFT code (168 atoms): 17 s on one H200.", "HISS in our DFT code: both charges' relaxations, the points of both curves, and the searches for lower electronic states (168 atoms): 181 s on one H100.", "HISS relaxation of the perfect supercell, and band edges in the primitive cell, in our DFT code (168 atoms): 37 s on one H200.", "r²SCAN in our DFT code: both charges' relaxations, the points of both curves, and the searches for lower electronic states (168 atoms): 626 s on 32 vCPUs (AMD EPYC 9755).", "r²SCAN relaxation of the perfect supercell, and band edges in the primitive cell, in our DFT code (168 atoms): 12 s on 32 vCPUs (AMD EPYC)."]}